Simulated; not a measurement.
{"formula": "Li2MgPaS4", "space_group": "I-4m2", "property": "orbital make-up of the electronic states", "method": {"name": "r²SCAN, with Löwdin's projections of the states", "program": "our DFT code", "known_error": "In our tests on 61 crystals, our DFT code and VASP agreed within 0.05 eV on a centre and 1 point on a share nine times in ten, but another choice of orbitals often changes a share by 10 to 60% of itself, and typically moves a centre by 0.1 eV, or by 0.3 for an early metal's d and 0.7 for a metal's p."}, "notes": ["Our DFT code projects the states on free atoms' orbitals, made orthogonal by Löwdin's method, and our own script averages over energy, so counts and shares are approximate.", "A shell's centre is the mean energy of the middle 80% of its filled states, over all its element's atoms, and its marks are the means around their 10% and 90% points. Its count includes its share of the bonds, so a formally empty shell has one too.", "Energies are from the valence-band top, and states are counted down to −12 eV, or −17 for Pa 6d and S 3p. A shell may have gaps between its marks, so its centre is a mean and needn't be a level. Weight in a distant band can pull a mark far out, and the centre too.", "In reality the 5f states of Pa are much changed by spin–orbit coupling and by correlation, which are left out, so their figures are only a rough guide.", "The shares of the highest filled and the lowest empty state are means over any states that are degenerate with them. Those within 0.3 eV can differ, since a flatter band nearby can outweigh that state.", "The rest of the states lies in shells that aren't named, such as most elements' outer s, or in no orbital, as between the atoms. Most metals' empty p shells aren't projected on, so their neighbours' counts and shares take in part of that weight.", "The d shell of Pa is wide enough to take in part of the neighbours' states, so its weight in the filled states can be too high.", "The remaining notes are on the crystal's structure and ground state.", "A partly filled 5f shell has several states in r²SCAN, and a calculation can end in one that is up to 0.1 eV per atom above the lowest, with another gap and another ranking of the magnetic orders.", "r²SCAN puts the filled 5f levels of protactinium too high and the empty ones too low, so the real gap may be much wider than r²SCAN's.", "r²SCAN can choose the wrong magnetic order, or give one to a crystal that really has none."], "caution": "The crystal's structure or ground state is in some doubt; see the notes after the results.", "structure": {"cell": {"a": 5.44, "c": 10.725}, "sites": [["Li", "2a", 0, 0, 0], ["Li", "2c", 0, 0.5, 0.25], ["Mg", "2b", 0, 0, 0.5], ["Pa", "2d", 0, 0.5, 0.75], ["S", "4e", 0, 0, 0.2591], ["S", "4f", 0, 0.5, 0.5003]], "relaxed_in": "r²SCAN", "starting_structure": "a calculated one, made by putting other elements into a structure from the Materials Project or the Crystallography Open Database and relaxing it with the learned potential PET-OMat"}, "values": {"filled_shells": {"Pa 6d": {"electrons_per_atom": 2.5, "centre_eV": null, "lower_mark_eV": null, "upper_mark_eV": -3.3}, "Pa 5f": {"electrons_per_atom": 1.9, "centre_eV": -1.39, "lower_mark_eV": -4.0, "upper_mark_eV": 0.0}, "S 3p": {"electrons_per_atom": 4.9, "centre_eV": -3.72, "lower_mark_eV": -5.3, "upper_mark_eV": -2.4}}, "shares_within_0.3_eV_of_the_valence_band_top_percent": {"Pa 5f": 99}, "shares_within_0.3_eV_of_the_conduction_band_bottom_percent": {"Pa 6d": 76, "Pa 5f": 16, "S 3p": 2, "the rest": 6}, "shares_of_the_highest_filled_state_percent": {"Pa 5f": 99}, "shares_of_the_lowest_empty_state_percent": {"Pa 6d": 94, "the rest": 6}}, "ground_state": {"method": "r²SCAN", "program": "our DFT code", "energy_above_hull_meV_per_atom": null, "magnetic_order": "antiferromagnetic"}, "notes_on_the_results": {"notes": ["Part of Pa 6d lies far down, among the s bands, which pull its lower mark down to −13.6 eV, and can pull its centre too, which comes out at −6.20 eV, so neither is given as a value.", "The remaining notes are on the crystal's structure and ground state.", "The ground state's moments on protactinium are the spins alone, without the orbital moments that spin–orbit coupling brings. The real moments on protactinium, and their order, may be quite different, or they may vanish.", "The f electrons can settle in several states here, and a plain start needn't reach the lowest. So after a first relaxation and search of the magnetic orders, our DFT code searched for it, on coarse settings and with no symmetry imposed. The r²SCAN structure and order were then found again, starting from that search's orbitals. A lower state may still exist, as in a larger cell. The crystal isn't compared with competing phases, since their orbitals weren't searched in that way. The ground state wasn't run with spin–orbit coupling, since such a run can't be started from chosen orbitals here."]}, "run_times": {"this_property": ["Our DFT code, r²SCAN single point with density of states (16 atoms, 100 k-points, 648-point k-mesh for the density of states, spin-polarised): 10 min on 4 vCPUs (Intel Xeon)."]}}